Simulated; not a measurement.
{"formula": "Ag5ZnF8", "space_group": "I-4", "property": "orbital make-up of the electronic states", "method": {"name": "r²SCAN, with Löwdin's projections of the states", "program": "our DFT code", "known_error": "In our tests on 61 crystals, our DFT code and VASP agreed within 0.05 eV on a centre and 1 point on a share nine times in ten, but another choice of orbitals often changes a share by 10 to 60% of itself, and typically moves a centre by 0.1 eV, or by 0.3 for an early metal's d and 0.7 for a metal's p."}, "notes": ["Our DFT code projects the states on free atoms' orbitals, made orthogonal by Löwdin's method, and our own script averages over energy, so counts and shares are approximate.", "A shell's centre is the mean energy of the middle 80% of its filled states, over all its element's atoms, and its marks are the means around their 10% and 90% points. Its count includes its share of the bonds, so a formally empty shell has one too.", "What a shell has below the lowest energy that is counted, as in the 2s bands of N, O and F, is left out, so its count can be short.", "In our tests against measurement (in arXiv:1505.05245 and arXiv:2007.11150), r²SCAN put the d states of Zn and Cd 1.6 to 3.2 eV too high.", "Energies are from the valence-band top, and states are counted down to −12 eV, or −17 for Zn 3d. A shell may have gaps between its marks, so its centre is a mean and needn't be a level. Weight in a distant band can pull a mark far out, and the centre too.", "The shares of the highest filled and the lowest empty state are means over any states that are degenerate with them. Those within 0.3 eV can differ, since a flatter band nearby can outweigh that state.", "The rest of the states lies in shells that aren't named, such as most elements' outer s, or in no orbital, as between the atoms. Most metals' empty p shells aren't projected on, so their neighbours' counts and shares take in part of that weight.", "The remaining notes are on the crystal's structure and ground state.", "r²SCAN can choose the wrong magnetic order, or give one to a crystal that really has none."], "caution": "The crystal's structure or ground state is in some doubt; see the notes after the results.", "values": {"filled_shells": {"Ag 4d": {"electrons_per_atom": 9.8, "centre_eV": -1.49, "lower_mark_eV": -4.0, "upper_mark_eV": -0.5}, "Zn 3d": {"electrons_per_atom": 9.9, "centre_eV": -4.47, "lower_mark_eV": -5.7, "upper_mark_eV": -2.7}, "F 2p": {"electrons_per_atom": 5.7, "centre_eV": -3.82, "lower_mark_eV": -5.5, "upper_mark_eV": -1.2}}, "shares_within_0.3_eV_of_the_valence_band_top_percent": {"Ag 4d": 65, "F 2p": 33, "Zn 3d": 1, "the rest": 1}, "shares_within_0.3_eV_of_the_conduction_band_bottom_percent": {"Ag 4d": 60, "F 2p": 37, "the rest": 3}, "shares_of_the_highest_filled_state_percent": {"Ag 4d": 64, "F 2p": 35, "Zn 3d": 1, "the rest": 1}, "shares_of_the_lowest_empty_state_percent": {"Ag 4d": 61, "F 2p": 35, "the rest": 4}, "other_spins_edge_below_the_valence_band_top_eV": 0.27, "other_spins_edge_above_the_conduction_band_bottom_eV": 0.71, "top_and_bottom_have_opposite_spins": true}, "structure": {"cell": {"a": 6.774, "c": 7.94}, "sites": [["Ag", "2a", 0, 0, 0], ["Ag", "8g", 0.0806, 0.2524, 0.6359], ["Zn", "2c", 0, 0.5, 0.25], ["F", "8g", 0.057, 0.2222, 0.3083], ["F", "8g", 0.0584, 0.3071, 0.9744]], "relaxed_in": "r²SCAN", "starting_structure": "a calculated one from the Alexandria database"}, "ground_state": {"method": "r²SCAN", "program": "our DFT code", "energy_above_hull_meV_per_atom": 26, "magnetic_order": "ferromagnetic", "kind_of_order_is_decided_in_this_method": false}, "notes_on_the_results": {"notes": ["The remaining notes are on the crystal's structure and ground state.", "The crystal's relaxation moved far from the starting structure.", "The magnetic order is undecided, since the lowest states are too close to rank with confidence.", "The gap depends on the order: in r²SCAN and on the same k-points, another state, with opposed spins and no net moment, has a gap that is 0.09 eV wider.", "Without a U, the gap in r²SCAN of a compound with moments on an open d shell can be several times too narrow."]}, "run_times": {"this_property": ["Our DFT code, r²SCAN single point with density of states (14 atoms, 6×6×6 k-mesh, 12×12×12 k-mesh for the density of states, spin-polarised): 3.0 min on 16 vCPUs (Intel Xeon)."]}}